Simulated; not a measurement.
{"formula": "Ca2ZnIn5", "space_group": "I4/mmm", "property": "relaxed structure and formation energy", "method": {"name": "r²SCAN", "program": "dft", "known_error": "On alloys and other crystals with few anions or none in our tests, it missed measured formation enthalpies by 0.05 eV per atom and volumes by 1.5% on average. Its competing phases and elements may have used any of our builds. Put on one zero, their energies agreed within 0.13 meV per atom in nine of ten, but about one magnetic run in fifty ended in another state."}, "notes": ["A learned potential took the relaxation's first steps, and DFT finished it. No distortion of lower symmetry was looked for, except any that an order of spins or orbitals brings, so the crystal may be unstable against one.", "The hull is built from a list of measured and predicted phases of these elements, in the same method. Most of those were relaxed by a learned potential and then loosely by DFT, which in a few left the potential's cell as it was.", "The states at the Fermi level are averaged over about 0.1 eV.", "A label such as In1 counts that element's sites, in the structure's order.", "The formation energy is relative to fcc Ca, hcp Zn and tetragonal In.", "Our list of phases has no other structure of this formula, so none was compared."], "structure": {"cell": {"a": 6.511, "c": 9.255}, "sites": [["Ca", "4c", 0, 0.5, 0], ["Zn", "2a", 0, 0, 0], ["In", "2b", 0, 0, 0.5], ["In", "8f", 0.25, 0.25, 0.25]], "relaxed_in": "r²SCAN", "before_relaxation": {"source": "a calculated one from the Alexandria database", "space_group": "I4/mmm", "cell": {"a": 6.596, "c": 9.297}, "sites": [["Ca", "4c", 0, 0.5, 0], ["Zn", "2a", 0, 0, 0], ["In", "2b", 0, 0, 0.5], ["In", "8f", 0.25, 0.25, 0.25]]}}, "values": {"formation_energy_eV_per_atom": -0.347, "energy_above_hull_meV_per_atom": 108, "cohesive_energy_eV_per_atom": 2.55, "band_gap_eV": 0.0, "states_at_fermi_level_per_eV_per_atom": 0.43, "unenhanced_sommerfeld_coefficient_mJ_per_K2_per_mol_of_atoms": 1.01, "density_g_per_cm3": 6.09, "volume_Å3_per_atom": 24.52, "magnetic_order": "none", "dimensions_of_bonding": 3, "is_polar": false, "nearest_neighbours_Å": {"Ca–In": 3.26, "Ca–Zn": 3.26, "In–In": 3.26}, "neighbours": {"Ca": "2 Zn at 3.26 Å and 10 In at 3.26 Å [cuboctahedron]", "Zn": "4 Ca at 3.26 Å and 8 In at 3.26 Å [cuboctahedron]", "In1": "4 Ca at 3.26 Å and 8 In at 3.26 Å [cuboctahedron]", "In2": "6 In at 3.26 Å, 2 Zn at 3.26 Å and 4 Ca at 3.26 Å [cuboctahedron]"}, "lowest_mixture_of_other_formulas": [{"formula": "CaIn2", "space_group": "P6_3/mmc", "share_of_atoms": 0.721, "formation_energy_eV_per_atom": -0.594, "structure_is_from": "the Materials Project"}, {"formula": "In", "share_of_atoms": 0.145}, {"formula": "Ca4Zn51", "space_group": "R-3", "share_of_atoms": 0.135, "formation_energy_eV_per_atom": -0.196, "structure_is_from": "the Materials Project"}], "energy_above_that_mixture_meV_per_atom": 108}, "notes_on_the_results": {"notes": ["No moments survive from a start with parallel spins."]}, "run_times": {"relaxation_and_ground_state": ["The learned potential PET-MAD, first guess at the structure, which DFT may not use (8 atoms): 14 s on 4 vCPUs (AMD EPYC).", "r²SCAN single point, 4 runs (8 atoms): from 7 s (192 k-points, light settings) to 21 s (8×8×8 k-mesh) on 4 vCPUs, summing to 51 s.", "r²SCAN relaxation (8 atoms, 200 k-points, 4 steps): 14 s on 4 vCPUs (Intel Xeon).", "r²SCAN relaxation (8 atoms, 8×8×8 k-mesh, 4 steps): 11 s on 16 vCPUs (AMD EPYC).", "r²SCAN single point with band energies (8 atoms, 6×6×6 k-mesh, bands at 106 k-points): 17 s on 4 vCPUs (AMD EPYC).", "Together these used 9.3 vCPU-minutes."]}}